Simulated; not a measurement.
{"formula": "Ba2MgH6", "space_group": "P-3m1", "property": "Seebeck coefficient against doping and temperature", "of": {"carriers": "electrons"}, "method": {"name": "Boltzmann equation at a constant relaxation time, on r²SCAN's bands with spin–orbit coupling", "program": "The DFT code and BoltzTraP2 26.3.1", "known_error": "In our only tests with gaps over 1 eV in r²SCAN, on three oxides and TiCoSb, whose gaps reach 2.2 eV, it fell short of all 14 measured coefficients, typically by a third."}, "notes": ["BoltzTraP2 interpolated the bands from 268 k-points that symmetry leaves distinct, and misses further points near the edges by about 1 meV.", "Each mass is that of one parabolic band with as many electrons and the same conductivity or Seebeck coefficient.", "The values without an axis are for grains of all orientations side by side.", "While one sign of carrier conducts, the coefficient depends on how the relaxation time changes with energy, and not on its length. The second set of values has scattering in proportion to the density of states, which in doped crystals missed measurements by more, nearly always falling short, and sometimes had the wrong sign.", "Doping only moves the Fermi level in the static crystal's bands, which is crude at 10²¹ per cm³. Phonon drag and polarons are left out, and whether the crystal can be so doped or so heated isn't calculated.", "The remaining notes are on the crystal's structure and ground state.", "The gap in r²SCAN is typically 20 to 30% too narrow, by our tests."], "values": {"net_doping_per_cm3": [1e+18, 1e+19, 1e+20, 1e+21], "seebeck_coefficient_microvolt_per_K": {"300 K": [-477, -284, -124, -56], "600 K": [-601, -405, -225, -100], "900 K": [-679, -482, -292, -133]}, "seebeck_coefficient_with_scattering_by_density_of_states_microvolt_per_K": {"300 K": [-414, -222, -70, -23], "600 K": [-511, -314, -134, -35], "900 K": [-576, -378, -190, -54]}, "seebeck_coefficient_by_axis_microvolt_per_K": {"a": {"300 K": [-486, -292, -135, -63], "600 K": [-622, -426, -245, -109], "900 K": [-700, -502, -311, -143]}, "c": {"300 K": [-473, -279, -117, -50], "600 K": [-587, -391, -210, -91], "900 K": [-663, -466, -276, -124]}}, "conductivity_over_relaxation_time_1e18_per_ohm_m_s": {"300 K": [0.067, 0.67, 6.5, 59], "600 K": [0.064, 0.64, 6.3, 57], "900 K": [0.059, 0.59, 5.8, 52]}, "conductivity_over_relaxation_time_by_axis_1e18_per_ohm_m_s": {"a": {"300 K": [0.035, 0.35, 3.7, 44], "600 K": [0.038, 0.38, 3.9, 42], "900 K": [0.039, 0.39, 3.9, 39]}, "c": {"300 K": [0.13, 1.3, 12, 90], "600 K": [0.12, 1.2, 11, 85], "900 K": [0.1, 1.0, 9.7, 78]}}, "fermi_level_above_the_conduction_band_bottom_eV": {"300 K": [-0.08, -0.01, 0.08, 0.28], "600 K": [-0.21, -0.09, 0.04, 0.26], "900 K": [-0.39, -0.21, -0.02, 0.23]}, "conductivity_mass_in_electron_masses": {"300 K": [0.42, 0.42, 0.43, 0.47], "600 K": [0.44, 0.44, 0.45, 0.5], "900 K": [0.47, 0.47, 0.48, 0.54]}, "seebeck_mass_in_electron_masses": {"300 K": [0.88, 0.89, 1.0, 1.9], "600 K": [1.1, 1.2, 1.3, 1.8], "900 K": [1.4, 1.4, 1.5, 1.7]}, "highest_power_factor_over_relaxation_time_1e10_W_per_m_K2_s": {"300 K": 19, "600 K": 57, "900 K": 92}, "doping_at_that_power_factor_per_cm3": {"300 K": 8e+20, "600 K": 9e+20, "900 K": 9e+20}, "seebeck_coefficient_at_that_power_factor_microvolt_per_K": {"300 K": -63, "600 K": -108, "900 K": -140}, "with_a_coefficient_of_at_least_100_microvolt_per_K": {"highest_power_factor_over_relaxation_time_1e10_W_per_m_K2_s": {"300 K": 11}, "doping_at_that_power_factor_per_cm3": {"300 K": 2e+20}, "seebeck_coefficient_at_that_power_factor_microvolt_per_K": {"300 K": -100}}, "gap_of_these_bands_eV": 3.43}, "structure": {"cell": {"a": 5.694, "c": 4.519}, "sites": [["Ba", "2d", "1/3", "2/3", 0.2672], ["Mg", "1a", 0, 0, 0], ["H", "6i", 0.171, 0.829, 0.7751]], "relaxed_in": "r²SCAN", "starting_structure": "a calculated one from the Materials Project"}, "ground_state": {"method": "r²SCAN", "program": "dft", "energy_above_hull_meV_per_atom": 0, "magnetic_order": "none"}, "notes_on_the_results": {"notes": ["The bands have a gap of 3.43 eV, against a gap of 3.42 eV without spin–orbit coupling.", "Within 0.3 eV of their bottom, the conduction bands have minima at K (2 valleys), at Γ (one valley, 0.06 eV higher) and at a point near k = (0, 0.47, 0.35) (6 valleys, 0.18 eV higher). Here k is in the reciprocal axes of the conventional cell. Valleys with a barrier of under 15 meV between them count as one.", "The highest power factor is sought among the dopings of 10¹⁷ to 10²¹ per cm³ that give the coefficient the carriers' own sign, and leave the Fermi level within 0.5 eV of the gap. At 300 K its coefficient is under 100 μV/K in size, so the carriers' own conduction of heat would leave a poor thermoelectric."]}, "run_times": {"this_property": ["r²SCAN+SOC single point with band energies, 3 runs (9 atoms, 80 k-points): from 10 s (bands at 96 k-points) to 12 s (bands at 51 k-points) on 16 vCPUs (Intel Xeon), summing to 33 s.", "BoltzTraP2, band interpolation and Boltzmann transport (9 atoms, 7 bands, 268 irreducible k-points): 7 s on 4 vCPUs (AMD EPYC).", "BoltzTraP2, band interpolation and search for valleys (9 atoms, 7 bands, 268 irreducible k-points): 3 s on 4 vCPUs (AMD EPYC).", "Together these used 9.5 vCPU-minutes."]}}